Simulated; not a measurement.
{"formula": "Sc2(CN2)3", "space_group": "C2/m", "property": "infrared spectrum", "method": {"name": "r²SCAN, from the harmonic vibrations at Γ and the Born charges", "program": "dft", "known_error": "In our tests of r²SCAN on 200 measured infrared and Raman lines of 41 crystals, half of the frequencies were within 1.6% and nine in ten within 7%, soft ones worst, but no intensity was compared with a measurement."}, "notes": ["By symmetry, the optical modes are 10Ag + 5Bg, seen in Raman spectra alone; and 5Au + 10Bu, seen in infrared spectra alone.", "Only a few kinds of bond are examined in naming a mode's motion, so it may also stretch others.", "The lines are at their harmonic, transverse frequencies. Stability away from Γ wasn't calculated. Intensities are areas, averaged over directions and for a mole of the formula as it's written. A relative one has the largest as 100, and is null where symmetry forbids the line. Brackets give the direction of the field that is absorbed. Only the main shares of the kinetic energy are given.", "The remaining notes are on the crystal's structure and ground state.", "The gap in r²SCAN is typically 20 to 30% too narrow, by our tests."], "values": {"infrared_active_lines": 15, "strongest_line_cm-1": 2102, "its_intensity_km_per_mol": 12095, "total_intensity_km_per_mol": 19824, "highest_polar_longitudinal_frequency_cm-1": 2265, "lines": [{"frequency_cm-1": 158, "symmetry": "Bg", "relative_intensity": null, "raman_active": true, "kinetic_energy": "Sc 75%, N 20%"}, {"frequency_cm-1": 176, "symmetry": "Ag", "relative_intensity": null, "raman_active": true, "kinetic_energy": "Sc 63%, N 25%"}, {"frequency_cm-1": 179, "symmetry": "Bu (⊥ b)", "relative_intensity": 0, "raman_active": false, "kinetic_energy": "N 73%, C 26%", "motion": "shifts CN₂ groups"}, {"frequency_cm-1": 209, "symmetry": "Bg", "relative_intensity": null, "raman_active": true, "kinetic_energy": "N 92%", "motion": "turns CN₂ groups"}, {"frequency_cm-1": 228, "symmetry": "Au (∥ b)", "relative_intensity": 2, "raman_active": false, "kinetic_energy": "N 51%, Sc 25%, C 24%", "motion": "shifts CN₂ groups"}, {"frequency_cm-1": 234, "symmetry": "Ag", "relative_intensity": null, "raman_active": true, "kinetic_energy": "N 95%", "motion": "turns CN₂ groups"}, {"frequency_cm-1": 244, "symmetry": "Bu (⊥ b)", "relative_intensity": 7, "raman_active": false, "kinetic_energy": "Sc 54%, N 31%, C 16%", "motion": "stretches Sc–N"}, {"frequency_cm-1": 276, "symmetry": "Au (∥ b)", "relative_intensity": 6, "raman_active": false, "kinetic_energy": "N 44%, Sc 30%, C 26%", "motion": "shifts CN₂ groups"}, {"frequency_cm-1": 282, "symmetry": "Ag", "relative_intensity": null, "raman_active": true, "kinetic_energy": "Sc 58%, N 32%", "motion": "stretches Sc–N"}, {"frequency_cm-1": 301, "symmetry": "Bg", "relative_intensity": null, "raman_active": true, "kinetic_energy": "N 67%, C 18%", "motion": "stretches Sc–N"}, {"frequency_cm-1": 314, "symmetry": "Ag", "relative_intensity": null, "raman_active": true, "kinetic_energy": "N 50%, Sc 33%, C 17%", "motion": "shifts CN₂ groups"}, {"frequency_cm-1": 319, "symmetry": "Au (∥ b)", "relative_intensity": 0, "raman_active": false, "kinetic_energy": "N 98%", "motion": "turns CN₂ groups"}, {"frequency_cm-1": 321, "symmetry": "Bu (⊥ b)", "relative_intensity": 24, "raman_active": false, "kinetic_energy": "Sc 50%, N 41%", "motion": "stretches Sc–N"}, {"frequency_cm-1": 351, "symmetry": "Bg", "relative_intensity": null, "raman_active": true, "kinetic_energy": "N 83%", "motion": "turns CN₂ groups"}, {"frequency_cm-1": 356, "symmetry": "Bu (⊥ b)", "relative_intensity": 3, "raman_active": false, "kinetic_energy": "N 88%", "motion": "turns CN₂ groups"}, {"frequency_cm-1": 362, "symmetry": "Ag", "relative_intensity": null, "raman_active": true, "kinetic_energy": "N 40%, Sc 35%, C 25%"}, {"frequency_cm-1": 382, "symmetry": "Ag", "relative_intensity": null, "raman_active": true, "kinetic_energy": "N 94%", "motion": "turns CN₂ groups"}, {"frequency_cm-1": 407, "symmetry": "Bu (⊥ b)", "relative_intensity": 2, "raman_active": false, "kinetic_energy": "N 60%, C 37%", "motion": "shifts CN₂ groups"}, {"frequency_cm-1": 616, "symmetry": "Au (∥ b)", "relative_intensity": 1, "raman_active": false, "kinetic_energy": "C 68%, N 32%", "motion": "bends CN₂ groups"}, {"frequency_cm-1": 618, "symmetry": "Bu (⊥ b)", "relative_intensity": 3, "raman_active": false, "kinetic_energy": "C 65%, N 34%", "motion": "bends CN₂ groups"}, {"frequency_cm-1": 663, "symmetry": "Ag", "relative_intensity": null, "raman_active": true, "kinetic_energy": "C 63%, N 36%", "motion": "bends CN₂ groups"}, {"frequency_cm-1": 674, "symmetry": "Au (∥ b)", "relative_intensity": 2, "raman_active": false, "kinetic_energy": "C 65%, N 35%", "motion": "bends CN₂ groups"}, {"frequency_cm-1": 689, "symmetry": "Bg", "relative_intensity": null, "raman_active": true, "kinetic_energy": "C 62%, N 38%", "motion": "bends CN₂ groups"}, {"frequency_cm-1": 724, "symmetry": "Bu (⊥ b)", "relative_intensity": 1, "raman_active": false, "kinetic_energy": "C 61%, N 39%", "motion": "bends CN₂ groups"}, {"frequency_cm-1": 1332, "symmetry": "Bu (⊥ b)", "relative_intensity": 1, "raman_active": false, "kinetic_energy": "N 99%", "motion": "stretches C–N symmetrically"}, {"frequency_cm-1": 1345, "symmetry": "Ag", "relative_intensity": null, "raman_active": true, "kinetic_energy": "N 99%", "motion": "stretches C–N symmetrically"}, {"frequency_cm-1": 1365, "symmetry": "Ag", "relative_intensity": null, "raman_active": true, "kinetic_energy": "N 100%", "motion": "stretches C–N symmetrically"}, {"frequency_cm-1": 2020, "symmetry": "Bu (⊥ b)", "relative_intensity": 11, "raman_active": false, "kinetic_energy": "C 73%, N 27%", "motion": "stretches C–N antisymmetrically"}, {"frequency_cm-1": 2081, "symmetry": "Ag", "relative_intensity": null, "raman_active": true, "kinetic_energy": "C 71%, N 29%", "motion": "stretches C–N antisymmetrically"}, {"frequency_cm-1": 2102, "symmetry": "Bu (⊥ b)", "relative_intensity": 100, "raman_active": false, "kinetic_energy": "C 72%, N 27%", "motion": "stretches C–N antisymmetrically"}]}, "structure": {"cell": {"a": 13.624, "b": 3.507, "c": 5.061, "beta": 95.84}, "sites": [["Sc", "4i", 0.1331, 0, 0.5651], ["C", "2a", 0, 0, 0], ["C", "4i", 0.3287, 0, 0.9074], ["N", "4i", 0.0131, 0, 0.2424], ["N", "4i", 0.3087, 0, 0.6628], ["N", "4i", 0.3449, 0, 0.1455]], "relaxed_in": "r²SCAN", "starting_structure": "a calculated one from the Alexandria database"}, "ground_state": {"method": "r²SCAN", "program": "dft", "energy_above_hull_meV_per_atom": 66, "magnetic_order": "none"}, "notes_on_the_results": {"notes": ["The Born charges, as means over directions and each element's atoms, are 4.36 for Sc, 1.94 for C and −2.42 for N. A line's dipole needn't follow from the mean Born charges, since their principal values run from 3.59 to 5.74 for Sc, from 0.11 to 5.68 for C and from −5.09 to −0.77 for N.", "The remaining notes are on the crystal's structure and ground state.", "The crystal lies 66 meV per atom above another structure of this formula, one from the Materials Project in space group R-3c."]}, "run_times": {"this_property": ["r²SCAN DFPT Γ-point phonons, permittivity and Born charges with their ground state (11 atoms, 120 k-points, further k-points of its own for the field's response): 19 s on 16 vCPUs (AMD EPYC)."]}}